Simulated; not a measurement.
{"formula": "Cu4As", "space_group": "I4/m", "property": "optical response and colour of a metal", "method": {"name": "r²SCAN", "program": "dft", "known_error": "In our tests on 21 metals, its reflectance near 633 nm missed the measured one by 4 percentage points in the median, but by 19 to 28 in copper, TiN and AuAl₂, and in an earlier test by 38 in VN."}, "notes": ["The spectrum is that of independent particles, without local fields or spin–orbit coupling. The free electrons' damping isn't calculated, but taken as 0.1 eV. The transitions between bands are smeared by 0.1 eV, and their lifetimes, which would smooth peaks and dips, are left out.", "A reflectance is a flat surface's at normal incidence, and the colour is that of its mirror reflection in daylight. They and ε are means over polarisations. The film is free-standing and has that mean ε, and the sunlight is AM1.5G. The sphere is far smaller than the wavelength, and a value for a range is a mean over photon energy.", "r²SCAN puts the filled d bands of Cu too high, so any transitions from them begin too low, in a true metal by some tenths of an eV.", "The lowest plasmon is taken as the first energy at which ε₁ rises through zero with an ε₂ under 2, or under 5 if that zero is sharp. The strongest peak of energy loss can lie far higher. Over 8 eV ε₁ often grazes zero, so the plasmon can be many eV wide, and another zero could have counted. Its energy hasn't been tested against measurement."], "caution": "The crystal's structure or ground state is in some doubt; see the notes after the results.", "structure": {"cell": {"a": 5.833, "c": 3.677}, "sites": [["Cu", "8h", 0.1921, 0.3962, 0], ["As", "2a", 0, 0, 0]], "relaxed_in": "r²SCAN", "starting_structure": "a calculated one from the Alexandria database"}, "values": {"unscreened_plasma_energy_of_free_electrons_eV": 6.13, "least_unscreened_plasma_energy_over_polarisations_eV": 5.48, "polarisation_of_plasmon_and_onset": "across c", "lowest_plasmon_eV": 17.21, "interband_onset_eV": null, "reflectance_percent": {"450 nm": 58, "550 nm": 61, "633 nm": 64, "650 nm": 65}, "permittivity_at_633_nm": {"ε1": -9.4, "ε2": 21}, "interband_ε2": {"0.5 eV": 35, "0.75 eV": 60, "1 eV": 38, "1.25 eV": 31, "1.5 eV": 29, "2 eV": 20, "3 eV": 12, "5 eV": 6.8}, "plasmonic_quality_−ε1/ε2_at_633_nm": 0.45, "colour_CIELAB": {"L*": 83, "a*": 1, "b*": 3, "C*": 3}, "sunlight_absorbed_by_an_opaque_piece_percent": 33, "daylight_through_a_10_nm_film_percent": 23, "width_of_hyperbolic_range_eV": 0.0, "absorption_of_a_small_sphere_in_water_um2_per_um3": {"400 to 700 nm": 16, "700 to 1350 nm": 4.1}, "mean_interband_ε2_from_800_to_2500_nm": 40}, "ground_state": {"method": "r²SCAN", "program": "dft", "energy_above_hull_meV_per_atom": 62, "magnetic_order": "none"}, "notes_on_the_results": {"notes": ["The free electrons' plasma energy is 6.13 eV (6.4 across c and 5.5 along c). The plasmon is given for light polarised across c, where the crystal conducts best. With the transitions between bands, the lowest plasmon lies at 17.21 eV, where that polarisation's ε₁ rises through zero and ε₂, with the free electrons' part, is 0.71.", "Up to 8 eV, the mean ε₂ of the transitions between bands has a local peak of 61 at 0.7 eV. For light polarised across c, the ε₂ of the transitions between bands is already over 1 at 0.3 eV, the lowest energy that is looked at, so no onset is given. A clear window, in which it stays under 1 just above the plasmon, is looked for only where the plasmon lies under 5 eV.", "At 633 nm, depending on the polarisation, it reflects 66% across c and 61% along c, a contrast of 5 points.", "The absorption of a small sphere of it in water has no strong, clear peak between 0.5 and 5 eV, but rises to 70 μm² per μm³ by 5 eV. The sphere's plasmon needs ε₁ near −3.5 and a small ε₂.", "The remaining notes are on the crystal's structure and ground state.", "Learned potentials relaxed some other structures of this formula and put them higher, and DFT didn't calculate them, so one may still be lower."]}, "run_times": {"this_property": ["r²SCAN single point with independent-particle optics (5 atoms, 1,215 k-points, 67 bands, k·p interpolation between the k-points): 58 s on 4 vCPUs (AMD EPYC)."]}}